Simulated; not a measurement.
{"formula": "Mg(OH)F", "space_group": "Pnma", "property": "dielectric response", "method": {"name": "r²SCAN perturbation theory, at 0 K", "program": "dft"}, "notes": ["Harmonic stretches of bonds to H lie several per cent above the real ones.", "Any group that turns in the real crystal, and would add to the static permittivity, is held here in one orientation.", "The indices and the reflectance, at normal incidence, hold well below the gap and above the vibrations, and the polarisability is by Clausius and Mossotti's relation. A single permittivity is a mean over directions, and the single index and the reflectance follow from the mean electronic permittivity. The principal indices are listed lowest first, and the birefringence is their spread.", "Tensors have x along a and y in the plane of a and b, and a Born tensor is that of the atom at its site's listed position, with a row for each direction of the field.", "The listed frequencies are harmonic, at Γ and transverse, with each degenerate set given once. Stability away from Γ wasn't calculated.", "The remaining notes are on the crystal's structure and ground state.", "The gap in r²SCAN is typically 20 to 30% too narrow, by our tests."], "values": {"static_permittivity": 5.89, "electronic_permittivity": 2.23, "ionic_permittivity": 3.66, "refractive_index": 1.49, "principal_refractive_indices": [1.492, 1.494, 1.497], "birefringence": 0.005, "reflectance_below_the_gap": 0.039, "electronic_polarisability_Å3_per_formula_unit": 2.5, "static_permittivity_tensor": [[6.7, 0, 0], [0, 6.13, 0], [0, 0, 4.84]], "electronic_permittivity_tensor": [[2.23, 0, 0], [0, 2.23, 0], [0, 0, 2.24]], "born_charges_e": [{"site": "Mg", "mean": 2.0, "tensor": [[2.03, 0, -0.02], [0, 2.04, 0], [-0.02, 0, 1.93]]}, {"site": "O", "mean": -1.33, "tensor": [[-1.3, 0, 0], [0, -1.41, 0], [0.02, 0, -1.28]]}, {"site": "H", "mean": 0.43, "tensor": [[0.44, 0, 0.02], [0, 0.41, 0], [0.01, 0, 0.44]]}, {"site": "F", "mean": -1.1, "tensor": [[-1.18, 0, 0.17], [0, -1.05, 0], [0.13, 0, -1.09]]}], "infrared_active_frequencies_cm-1": [168, 195, 237, 256, 272, 369, 401, 402, 424, 445, 491, 491, 556, 683, 811, 3810, 3813], "permittivity_that_each_adds": [0.04, 0.26, 0.01, 0.59, 0.18, 0.0, 0.82, 0.61, 0.5, 0.03, 0.09, 0.02, 0.3, 0.2, 0.0, 0.01, 0.0], "other_optical_frequencies_cm-1": [87, 133, 147, 211, 225, 237, 252, 268, 275, 278, 352, 352, 389, 398, 405, 411, 416, 427, 492, 500, 548, 556, 806, 806, 834, 839, 3790, 3792], "highest_polar_longitudinal_frequency_cm-1": 3830}, "structure": {"cell": {"a": 10.104, "b": 3.083, "c": 4.614}, "sites": [["Mg", "4c", 0.1321, 0.25, 0.0072], ["O", "4c", 0.4528, 0.25, 0.2823], ["H", "4c", 0.4349, 0.25, 0.0777], ["F", "4c", 0.2923, 0.25, 0.7474]], "relaxed_in": "r²SCAN", "starting_structure": "a measured one from the Crystallography Open Database"}, "ground_state": {"method": "r²SCAN", "program": "dft", "energy_above_hull_meV_per_atom": 0, "magnetic_order": "none"}, "notes_on_the_results": {"notes": ["Of the 3.66 that the ions add to the mean permittivity, 0.82 comes from the vibration at 401 cm⁻¹ (kinetic energy 52% Mg and 43% O), 0.61 from that at 402 cm⁻¹ (51% Mg, 29% O and 16% F) and 0.59 from that at 256 cm⁻¹ (71% F and 12% O). The lowest vibration that adds 0.1 or more is at 195 cm⁻¹ (75% F and 17% O), and adds 0.26. The polar vibrations' mean frequency, weighted by what each adds and taken over inverse squares, is 336 cm⁻¹.", "The lowest optical vibration's kinetic energy is 63% F, 24% Mg and 11% O, and the highest one's 94% H.", "The structure's symmetry forbids piezoelectricity."], "on_the_method": {"known_error": "In our tests against measurements, in r²SCAN, electronic permittivities of main-group and closed-shell compounds were typically 4% too high (65 crystals), and static ones under 20 were 4% off (85, mostly measured at room temperature), but no tested crystal was molecular or hydrogen-bonded."}}, "run_times": {"this_property": ["r²SCAN DFPT Γ-point phonons, permittivity and Born charges with their ground state (16 atoms, 64 k-points, further k-points of its own for the field's response): 24 s on 16 vCPUs (AMD EPYC)."]}}